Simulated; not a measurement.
{"stack_from_the_bottom_up": "Rh(111) | Si-terminated CoSi2(111)", "subject": "The electrical resistance and the adhesion of a clean, sharp join of two conductors, as at the floor of a via in a chip's wiring.", "series": ["Sharp joins with Rh(111) (what changes is the other conductor, and with it the match of the lattices)", "Sharp joins with Si-terminated CoSi2(111) (what changes is the other conductor, and with it the match of the lattices)"], "method": {"structure": "Plane-wave PAW r²SCAN in our DFT code, at 0 K, with a smooth cutoff centred on 510 eV and no spin–orbit coupling. The slab has 147 atoms and 83 Å², with vacuum beyond it and a dipole correction. Its crystals share one plane lattice, at which each bulk was relaxed along the normal. Each lead's outer planes keep that bulk's spacing, and the upper ones move as one block. The rest was relaxed with 12 k-points in the plane and 0.2 eV of Gaussian smearing, without spin.", "search": "The learned potentials PET-MAD-XS and PET-MAD proposed forms, in 495 relaxations and short anneals. Those varied each crystal's translation and twin, and the number of each lead's atoms at its face (by whole formula units), which come from or go to its bulk. 2 of 2 independent searches ended within 0.01 J/m² of PET-MAD's lowest. r²SCAN relaxed 7 forms, and the lowest that kept both leads' crystals whole is given. The faces, their terminations and orientation, and the repeat were chosen, and not searched. The interfaces were kept sharp, so mixing and reaction weren't tried.", "resistance": "Landauer transmission at zero bias between two semi-infinite perfect crystals, from plane-wave PAW DFT in our DFT code, in r²SCAN, PBEsol and LAK (the meta-GGA of Lebeda, Aschebrock and Kümmel), all on one structure. The junction's potential comes from a slab of 275 atoms, with about 15 Å or more of each crystal, k-points that span 38 Å or more, a Gaussian smearing of 0.1 eV and no search for lower electronic states. Each crystal's potential comes from a bulk run of its own. The plane waves fade out smoothly around 510 eV in r²SCAN, 390 eV in PBEsol and 570 eV in LAK. The conductance per area, G, is averaged over the electrons' energies at 300 K, with the atoms at rest, and is summed over 74 inequivalent k-points in r²SCAN, on a fixed mesh of 12×12. With G₁ and G₂ the perfect crystals' ballistic conductances, the specific resistance is 1/G − (1/G₁ + 1/G₂)/2, a formula that takes the arriving electrons' directions to be randomised. 1 fΩ m² is 10⁻¹⁵ Ω m².", "adhesion": "The work of adhesion parts two materials. A bare lead is left with a perfect, pure face, for which any atoms come from or go to its bulk. Each half keeps the stack's plane lattice, and was shaken and relaxed by r²SCAN, with no search for reconstructions. The energies are single points with 22 k-points and 0.15 eV of smearing, extrapolated to none, each with a search for lower electronic states, which tries other magnetic orders in r²SCAN only. PBEsol and RPBE use r²SCAN's structures, scaled evenly to their own mean volume of the two leads."}, "checks_and_errors": {"resistance": "This method missed its lab check. On sharp joins of 27 pairs of elemental metals, the main method differed from the resistances measured in cold, mostly sputtered multilayers by a factor of 1.8 on average, with 16 too high, and several off by over threefold. A magnet counted by a quarter of the sum of its two spins' resistances. Without the 4 pairs that mix most in those samples the mean factor was 1.6. Where two pairs' measurements differ by over 75%, it ordered them rightly 83% of the time. Through a layer of h-BN it was many orders of magnitude under the one measurement, whose transferred sheet may not have been in clean contact. We found no usable measurement for a conducting liner, a residue or a compound's join. As a second code, SIESTA with TBtrans repeated 88 of our smaller junctions in PBEsol, on the same structures and by the same formula. Of those, 53 had a liner or residue, and 81 were drawn at random. It gave no result on 2 more. It hadn't finished 2 more. Our DFT code's whole resistance differed from SIESTA's by a median 1.9%, and by at most 17%.", "adhesion": "Works of adhesion missed our lab check, on 12 similar pairs, nearly all with Cu. Clean cells at 0 K differed from the measurements, most of which were made hot, by 99% of their size on average (10 too high).", "our_tests_of_these_stacks": "In 12 stacks, longer leads with refined k-points moved the resistance by under 4%, but by 9% through graphene. In eight, denser k-points moved the work by under 1%. Relaxing 4 Å more of each lead moved the work by up to 3%, and the resistance by up to 4% in six joins and by 5, 9 and 21% through three crystalline films. In 12 joins drawn at random, a search of twice the effort from another seed found a form over 0.01 J/m² lower once, by 0.02 J/m². Another orientation can change both values far more. ", "limits": "A real join is often rough, mixed or contaminated. A small repeat has no widely spaced misfit dislocations, and fixes the crystals' orientation and strain."}, "layers_in_r²SCAN": {"lower Rh": {"crystal": "fcc", "surface_cells": 13, "principal_strains_in_the_plane_percent": [1.3, 1.3], "strain_along_the_normal_percent": -0.7}, "upper CoSi2": {"crystal": "fluorite", "surface_cells": 7, "principal_strains_in_the_plane_percent": [-1.3, -1.3], "strain_along_the_normal_percent": 1.0, "least_angle_between_its_closest_rows_and_those_of_the_crystal_below_deg": 5}, "atoms_added_to_the_lower_and_the_upper_lead's_perfect_face": [-2, 0]}, "resistance": {"by_method": {"r²SCAN": {"specific_resistance_fOhm_m2": 1.84, "conductance_per_fOhm_m2": 0.3735, "perfect_crystal's_ballistic_conductance_per_fOhm_m2": {"lower Rh": 2.18, "upper CoSi2": 0.828}, "percent_of_channels_reflected": {"lower Rh": 82.9, "upper CoSi2": 54.9}, "percent_that_must_reflect_for_want_of_a_channel_at_the_same_wavevector_of_this_cell": {"lower Rh": 62.0, "upper CoSi2": 0.0}, "change_in_the_resistance_on_every_other_k_point_percent": 1.4}, "PBEsol": {"specific_resistance_fOhm_m2": 1.78, "conductance_per_fOhm_m2": 0.3833, "perfect_crystal's_ballistic_conductance_per_fOhm_m2": {"lower Rh": 2.16, "upper CoSi2": 0.837}, "percent_of_channels_reflected": {"lower Rh": 82.3, "upper CoSi2": 54.2}, "percent_that_must_reflect_for_want_of_a_channel_at_the_same_wavevector_of_this_cell": {"lower Rh": 61.0, "upper CoSi2": 0.0}, "change_in_the_resistance_on_every_other_k_point_percent": 1.3}, "LAK": {"specific_resistance_fOhm_m2": 1.91, "conductance_per_fOhm_m2": 0.3643, "perfect_crystal's_ballistic_conductance_per_fOhm_m2": {"lower Rh": 2.22, "upper CoSi2": 0.822}, "percent_of_channels_reflected": {"lower Rh": 83.6, "upper CoSi2": 55.7}, "percent_that_must_reflect_for_want_of_a_channel_at_the_same_wavevector_of_this_cell": {"lower Rh": 63.0, "upper CoSi2": 0.0}, "change_in_the_resistance_on_every_other_k_point_percent": 1.2}}, "range_across_methods_as_percent_of_their_mean": 7.1, "what_it_adds_to_a_via_of_10_by_10_nm_in_r²SCAN_ohm": 18.4, "specific_resistance_if_the_join_scattered_every_electron_at_random_from_r²SCAN's_leads_fOhm_m2": 0.833}, "adhesion": {"lower Rh | upper CoSi2": {"work_of_adhesion_J_m2": {"r²SCAN": 4.02, "PBEsol": 4.25, "RPBE": 3.35}, "work_functions_of_the_parted_faces_in_r²SCAN_eV": {"lower half": 5.1, "upper half": 5.19}}}, "with_copper_for_comparison": {"Cu(111) | Rh(111)": {"specific_resistance_fOhm_m2": {"r²SCAN": 0.422, "PBEsol": 0.427, "LAK": 0.418}, "work_of_adhesion_J_m2": {"r²SCAN": 3.27, "PBEsol": 3.48, "RPBE": 2.46}}, "Cu(111) | Si-terminated CoSi2(111)": {"specific_resistance_fOhm_m2": {"r²SCAN": 1.72, "PBEsol": 1.65, "LAK": 1.78}, "work_of_adhesion_J_m2": {"r²SCAN": 2.65, "PBEsol": 2.8, "RPBE": 1.95}}}, "bonds_and_charges_in_r²SCAN": {"lower Rh | upper CoSi2": {"about": "The upper CoSi2's first layer here also takes in atoms from beneath its outermost ones, and the spacing counts from the mean height of them all.", "their_ranges_of_heights_A": [0.68, 1.04], "pairs_of_the_two_materials": {"Rh-Si": {"shortest_A": 2.29, "within_3.04_A": {"per_nm2": 30.0, "mean_A": 2.41}}, "Rh-Co": {"shortest_A": 2.56, "within_3.26_A": {"per_nm2": 18.0, "mean_A": 2.75}}}, "atoms_at_the_interface": {"lower Rh": {"Rh": {"atoms": 11, "mean_bader_charge_e": -0.43, "mean_hirshfeld_moment_muB": -0.02}}, "upper CoSi2": {"Si": {"atoms": 7, "mean_bader_charge_e": 0.86, "mean_hirshfeld_moment_muB": 0.0}}}}, "the leads' deeper relaxed planes": {"lower Rh": {"Rh": {"atoms": 26, "mean_bader_charge_e": 0.0, "mean_hirshfeld_moment_muB": -0.1}}, "upper CoSi2": {"Si": {"atoms": 21, "mean_bader_charge_e": 0.6, "mean_hirshfeld_moment_muB": 0.0}, "Co": {"atoms": 7, "mean_bader_charge_e": -1.22, "mean_hirshfeld_moment_muB": 0.0}}}, "net_bader_charge_e_per_nm2": {"lower Rh": -5.8, "upper CoSi2": 5.8}}, "notes": ["r²SCAN found moments of up to 0.5 μB in the stack and 0.5 μB in the lower half, counting the slab's far faces. The other methods' single points lost them, so those moments may be an artefact of r²SCAN."], "structure": {"about": "The relaxed slab. Its first 26 atoms and its next 42 are perfect crystal, which the lower and the upper lead continue.", "cell_A": [[9.8173, 0.0, 0.0], [-4.9086, 8.502, 0.0], [0.0, 0.0, 35.0]], "atoms_A": [["Rh", 5.286, 4.36, 8.679], ["Rh", 4.531, 6.976, 8.679], ["Rh", 8.685, 1.09, 8.679], ["Rh", -1.888, 3.706, 8.679], ["Rh", -2.643, 6.322, 8.679], ["Rh", 1.51, 0.436, 8.679], ["Rh", 0.755, 3.052, 8.679], ["Rh", 0.0, 5.668, 8.679], ["Rh", -0.755, 8.284, 8.679], ["Rh", 3.398, 2.398, 8.679], ["Rh", 2.643, 5.014, 8.679], ["Rh", 1.888, 7.63, 8.679], ["Rh", 6.041, 1.744, 8.679], ["Rh", 4.153, 5.45, 6.5], ["Rh", 3.398, 8.066, 6.5], ["Rh", 7.552, 2.18, 6.5], ["Rh", 6.797, 4.796, 6.5], ["Rh", -3.776, 7.412, 6.5], ["Rh", 0.378, 1.526, 6.5], ["Rh", -0.378, 4.142, 6.5], ["Rh", -1.133, 6.758, 6.5], ["Rh", 3.021, 0.872, 6.5], ["Rh", 2.266, 3.488, 6.5], ["Rh", 1.51, 6.104, 6.5], ["Rh", 5.664, 0.218, 6.5], ["Rh", 4.909, 2.834, 6.5], ["Si", 0.349, 7.162, 23.035], ["Si", -3.157, 8.376, 23.035], ["Si", 8.063, 1.089, 23.035], ["Si", 4.557, 2.304, 23.035], ["Si", 1.05, 3.518, 23.035], ["Si", -2.456, 4.733, 23.035], ["Si", 3.855, 5.947, 23.035], ["Co", -0.352, 5.138, 23.832], ["Co", 5.959, 6.352, 23.832], ["Co", 2.453, 7.567, 23.832], ["Co", 3.855, 0.279, 23.832], ["Co", 0.349, 1.494, 23.832], ["Co", 6.66, 2.708, 23.832], ["Co", 3.154, 3.923, 23.832], ["Si", -1.754, 6.757, 24.629], ["Si", 4.557, 7.972, 24.629], ["Si", 5.959, 0.684, 24.629], ["Si", 2.453, 1.899, 24.629], ["Si", -1.053, 3.113, 24.629], ["Si", 5.258, 4.328, 24.629], ["Si", 1.752, 5.542, 24.629], ["Si", 2.453, 7.567, 26.136], ["Si", 3.855, 0.279, 26.136], ["Si", 0.349, 1.494, 26.136], ["Si", 6.66, 2.708, 26.136], ["Si", 3.154, 3.923, 26.136], ["Si", -0.352, 5.138, 26.136], ["Si", 5.959, 6.352, 26.136], ["Co", 1.752, 5.542, 26.933], ["Co", -1.754, 6.757, 26.933], ["Co", 4.557, 7.972, 26.933], ["Co", 5.959, 0.684, 26.933], ["Co", 2.453, 1.899, 26.933], ["Co", -1.053, 3.113, 26.933], ["Co", 5.258, 4.328, 26.933], ["Si", 0.349, 7.162, 27.73], ["Si", -3.157, 8.376, 27.73], ["Si", 8.063, 1.089, 27.73], ["Si", 4.557, 2.304, 27.73], ["Si", 1.05, 3.518, 27.73], ["Si", -2.456, 4.733, 27.73], ["Si", 3.855, 5.947, 27.73], ["Rh", 7.538, 2.117, 13.001], ["Rh", 6.801, 4.795, 13.004], ["Rh", -3.719, 7.433, 12.993], ["Rh", 0.376, 1.536, 13.097], ["Rh", -0.381, 4.147, 13.021], ["Rh", -1.07, 6.776, 12.977], ["Rh", 3.026, 0.869, 13.009], ["Rh", 2.21, 3.534, 13.016], ["Rh", 1.463, 6.142, 12.99], ["Rh", 5.652, 0.151, 12.976], ["Rh", 4.905, 2.826, 13.005], ["Rh", 4.154, 5.454, 13.002], ["Rh", 3.393, 8.067, 13.023], ["Rh", 6.42, 3.266, 10.825], ["Rh", 5.667, 5.887, 10.821], ["Rh", 0.006, 0.007, 10.84], ["Rh", -0.753, 2.608, 10.841], ["Rh", -1.51, 5.226, 10.83], ["Rh", -2.259, 7.852, 10.82], ["Rh", 1.878, 1.968, 10.842], ["Rh", 1.127, 4.579, 10.827], ["Rh", 0.38, 7.19, 10.793], ["Rh", 4.529, 1.31, 10.83], ["Rh", 3.772, 3.925, 10.826], ["Rh", 3.027, 6.54, 10.831], ["Rh", 7.177, 0.647, 10.824], ["Si", 5.932, 6.277, 16.987], ["Si", 2.635, 7.52, 16.066], ["Si", 3.867, 0.425, 15.945], ["Si", 0.399, 1.498, 16.923], ["Si", 6.602, 2.812, 16.98], ["Si", 3.302, 3.921, 16.99], ["Si", -0.575, 5.082, 16.219], ["Co", 5.294, 4.357, 17.924], ["Co", 1.689, 5.499, 17.531], ["Co", -1.701, 6.938, 17.542], ["Co", 4.405, 7.987, 17.538], ["Co", 5.948, 0.63, 17.564], ["Co", 2.584, 1.719, 17.531], ["Co", -0.977, 3.19, 17.523], ["Si", 3.771, 5.977, 18.463], ["Si", 0.371, 7.148, 18.481], ["Si", -3.236, 8.345, 18.453], ["Si", 8.022, 1.142, 18.424], ["Si", 4.606, 2.253, 18.494], ["Si", 1.137, 3.468, 18.414], ["Si", -2.339, 4.834, 18.434], ["Si", -1.734, 6.795, 19.899], ["Si", 4.509, 7.985, 19.895], ["Si", 5.965, 0.66, 19.913], ["Si", 2.476, 1.855, 19.895], ["Si", -1.026, 3.133, 19.877], ["Si", 5.257, 4.326, 20.105], ["Si", 1.728, 5.532, 19.893], ["Co", -2.41, 4.761, 20.715], ["Co", 3.818, 5.969, 20.735], ["Co", 0.355, 7.151, 20.745], ["Co", -3.193, 8.362, 20.707], ["Co", 8.057, 1.124, 20.698], ["Co", 4.557, 2.265, 20.753], ["Co", 1.081, 3.49, 20.685], ["Si", 5.947, 6.354, 21.536], ["Si", 2.446, 7.604, 21.534], ["Si", 3.829, 0.249, 21.531], ["Si", 0.341, 1.494, 21.523], ["Si", 6.676, 2.726, 21.534], ["Si", 3.152, 3.912, 21.537], ["Si", -0.311, 5.115, 21.529], ["Rh", -2.397, 6.312, 15.145], ["Rh", 8.559, 1.009, 15.307], ["Rh", 5.892, 1.519, 15.154], ["Rh", 0.728, 3.273, 15.337], ["Rh", -2.004, 3.608, 15.105], ["Rh", 5.284, 4.357, 15.294], ["Rh", 2.574, 5.244, 15.147], ["Rh", 4.682, 6.933, 15.105], ["Rh", 0.39, 7.137, 15.787], ["Rh", 1.637, 0.376, 15.252], ["Rh", 3.359, 2.54, 15.108]]}, "run_times": ["r²SCAN relaxation of a bulk crystal, in our DFT code, 2 runs (1 to 3 atoms): 5 to 6 s each on 8 vCPUs (AMD EPYC).", "r²SCAN relaxation of the bulk crystals on their common plane lattice, in our DFT code (3 atoms): 41 s on 16 vCPUs (AMD EPYC).", "search for the stack's forms with the learned potentials PET-MAD-XS and PET-MAD, 2 runs (147 atoms): 851 to 967 s each on 16 vCPUs (Intel Xeon).", "r²SCAN relaxation of the stack, in our DFT code, 7 runs (146 to 149 atoms): 264 to 562 s each on 32 vCPUs (AMD EPYC, Intel Xeon).", "r²SCAN single point of a strained bulk crystal, in our DFT code (1 atoms): 18 s on 16 vCPUs (AMD EPYC).", "r²SCAN single point, in our DFT code, 2 runs (65 to 147 atoms): 96 to 150 s each on one H100.", "r²SCAN relaxation of one of the parted halves, in our DFT code, 3 runs (65 to 84 atoms): 61 to 245 s each on 16 vCPUs (AMD EPYC).", "r²SCAN single point, in our DFT code, 2 runs (65 to 84 atoms): 2,308 to 5,014 s each on 16 vCPUs (Intel Xeon).", "r²SCAN single point, in our DFT code, in which at least one calculation stopped for want of memory (65 atoms): 910 s on 16 vCPUs (Intel Xeon).", "PBEsol relaxation of a bulk crystal, in our DFT code, 2 runs (1 to 3 atoms): 5 to 8 s each on 8 vCPUs (AMD EPYC).", "PBEsol single point, in our DFT code, 2 runs (65 to 84 atoms): 898 to 1,044 s each on 16 vCPUs (Intel Xeon).", "RPBE relaxation of a bulk crystal, in our DFT code, 2 runs (1 to 3 atoms): 5 to 11 s each on 8 vCPUs (AMD EPYC).", "RPBE single point, in our DFT code, 2 runs (65 to 84 atoms): 759 to 1,376 s each on 16 vCPUs (Intel Xeon).", "PBEsol single point, in our DFT code (147 atoms): 27 s on one H100.", "RPBE single point, in our DFT code (147 atoms): 32 s on one H100.", "PBEsol single point of a strained bulk crystal, in our DFT code (1 atoms): 33 s on 16 vCPUs (Intel Xeon).", "RPBE single point of a strained bulk crystal, in our DFT code (1 atoms): 18 s on 16 vCPUs (Intel Xeon).", "r²SCAN transmission in our DFT code (275 atoms): 150 s on one H100.", "PBEsol transmission in our DFT code (275 atoms): 131 s on one H100.", "LAK transmission in our DFT code (275 atoms): 171 s on one H100."]}